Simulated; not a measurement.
{"property": "how strain changes a point defect's energies", "host": "L1₂ Al3Sc", "formula": "Al3Sc", "defect": "Sc on a site of Al", "symbol": "Sc_Al", "method": "Plane-wave PAW DFT, in a supercell of 108 sites with 6×6×6 k-points, Methfessel–Paxton smearing of 0.2 eV and the defect's own symmetry, at 0 K and without vibrations, dispersion or spin–orbit coupling. It started on that site and was rattled and relaxed, and no other site was searched. PBEsol relaxed the atoms to 0.005 eV/Å without strain, and to 0.01 at each strain of the series. r²SCAN and RPBE each moved the atoms again, without strain. Each method has its own lattice and elastic constants, and its cutoff's middle is 390 eV in PBEsol, 450 eV in r²SCAN and 390 eV in RPBE. Each relaxed cell was searched for lower electronic states of that symmetry. A strained one starts from the unstrained structure and magnetic order, so another form may come lower under strain. Dipoles come from the stress less the perfect supercell's, averaged over the defect's own symmetry.", "known_error": "On about 4×4×4 k-points the main method (PBEsol, or RPBE in Fe, Co and Ni) missed 63 measured volumes of solutes and vacancies in elemental metals by just over 25% of their mean size on average, with every clear sign right, which narrowly fails a mark that was set beforehand. It was worst in iron and for both vacancies that were checked, whose contractions came out about twice the measured ones. No compound was checked. The series' departures from straight lines depend on the k-mesh, and are unsure.", "definitions": "Strain and stress are positive in tension. The conventional cell's a lies along x and its b in the plane of x and y, and tensors are listed as xx, yy, zz, yz, xz and xy. The elastic dipole is minus the formation energy's slope in the strain, with the atoms' chemical potentials fixed. The relaxation volume is that energy's slope in the pressure, where 1 Å³ is 6.24 meV/GPa. It's the crystal's change of volume at a fixed number of sites. An atom's listed neighbours are only its nearest, and may leave out bonds that are over about a tenth longer. Under biaxial strain the crystal is a film on the named plane with a free face, and under uniaxial stress a bar along the named direction with free sides, both by linear elasticity. Slopes are for the printed orientation under each equivalent plane or direction. The series takes at each sign the one that lowers the energy most, as if the defect could turn.", "notes": [], "host_crystal": {"space_group": "Pm-3m", "a_b_c_Å": {"PBEsol": [4.071, 4.071, 4.071], "r²SCAN": [4.086, 4.086, 4.086], "RPBE": [4.138, 4.138, 4.138]}, "volume_per_atom_Å3": {"PBEsol": 16.87, "r²SCAN": 17.06, "RPBE": 17.71}, "bulk_modulus_GPa": {"PBEsol": 92, "r²SCAN": 94, "RPBE": 83}, "elastic_constants_in_PBEsol_GPa": {"C11": 192, "C12": 42, "C44": 78}}, "structure_in_PBEsol": {"point_group_within_0.04_Å": "4/mmm", "in_words": "One Sc has 8 Al at 2.89 Å and 4 Sc at 2.96 Å, and lies on a site of Al, which in the perfect crystal has 12 neighbours at a mean 2.88 Å.", "nearest_atoms_Å": ["Sc 0.00 0.00 0.00", "Al 2.03 -2.05 0.00", "Al 2.03 0.00 -2.05", "Al 2.03 0.00 2.05", "Al -2.03 -2.05 0.00", "Al -2.03 0.00 -2.05", "Al 2.03 2.05 0.00", "Al -2.03 0.00 2.05", "Al -2.03 2.05 0.00", "Sc 0.00 -2.10 -2.10", "Sc 0.00 -2.10 2.10", "Sc 0.00 2.10 -2.10", "Sc 0.00 2.10 2.10"]}, "Bader_charges_and_volumes_in_PBEsol": "Sc +1.03 e and 12.8 Å³; the perfect host's Al -0.36 e and 18.4 Å³; the perfect host's Sc +1.09 e and 12.2 Å³", "elastic_dipole_eV": {"PBEsol": [7.0, 6.0, 6.0, 0.0, 0.0, 0.0], "r²SCAN": [7.3, 6.6, 6.6, 0.0, 0.0, 0.0], "RPBE": [7.0, 6.1, 6.1, 0.0, 0.0, 0.0]}, "relaxation_volume_Å3": {"PBEsol": 11.1, "r²SCAN": 11.7, "RPBE": 12.5}, "slopes_of_the_formation_energy": {"meV_per_%_of_biaxial_strain": {"(0 0 1), (0 1 0)": {"PBEsol": -104, "r²SCAN": -112, "RPBE": -105}, "(1 0 0)": {"PBEsol": -89, "r²SCAN": -102, "RPBE": -92}}, "meV_per_%_of_strain_under_uniaxial_stress": {"[1 0 0]": {"PBEsol": -49, "r²SCAN": -51, "RPBE": -49}, "[0 1 0], [0 0 1]": {"PBEsol": -37, "r²SCAN": -42, "RPBE": -38}}}, "agreement_of_the_methods": "Each of the defect's volumes and slopes has 3 methods. Of the 5 that aren't close to zero, they agree on every sign, and their range is a median 11% of the largest size.", "series_in_PBEsol": {"hydrostatic_pressure": {"volume_change_%": [-1.5, 0.0, 1.5], "pressure_GPa": [1.42, 0.0, -1.33], "defect": {"change_in_formation_energy_meV": [96, 0, -94], "mean_distance_from_Sc_to_its_8_nearest_Al_Å": [2.874, 2.886, 2.898]}}, "biaxial_strain_on_(0 0 1)_unless_another_is_named": {"strain_%": [-2.0, -1.0, 0.0, 1.0, 2.0], "stress_GPa": [-4.75, -2.26, 0.0, 2.05, 3.88], "volume_change_per_unit_strain": 1.56, "defect": {"plane": ["(1 0 0)", "(1 0 0)", null, "(0 0 1)", "(0 0 1)"], "change_in_formation_energy_meV": [162, 85, 0, -107, -219], "mean_distance_from_Sc_to_its_8_nearest_Al_Å": [2.87, 2.878, 2.886, 2.901, 2.916]}}, "uniaxial_stress_along_[1 0 0]_unless_another_is_named": {"strain_%": [-1.0, 0.0, 1.0], "stress_GPa": [-1.79, 0.0, 1.74], "volume_change_per_unit_strain": 0.64, "defect": {"direction": ["[0 1 0]", null, "[1 0 0]"], "change_in_formation_energy_meV": [34, 0, -52], "mean_distance_from_Sc_to_its_8_nearest_Al_Å": [2.883, 2.886, 2.895]}}}, "run_times": ["PBEsol relaxation, in the DFT code (108 atoms): 14 s on 32 vCPUs (AMD EPYC).", "PBEsol relaxation and search for lower states of the perfect supercell, in the DFT code (108 atoms): 32 s on 32 vCPUs (AMD EPYC).", "PBEsol relaxation and search for lower states, in the DFT code (108 atoms): 99 s on 32 vCPUs (AMD EPYC).", "PBEsol relaxations and searches for lower states under strain of the perfect supercell, in the DFT code, 5 runs (108 atoms): 64 to 221 s each on 32 vCPUs (AMD EPYC).", "PBEsol relaxations and searches for lower states under strain, in the DFT code, 3 runs (108 atoms): 196 to 472 s each on 32 vCPUs (AMD EPYC).", "r²SCAN relaxation and search for lower states of the perfect supercell, in the DFT code (108 atoms): 53 s on 32 vCPUs (AMD EPYC).", "r²SCAN relaxation and search for lower states, in the DFT code (108 atoms): 243 s on 32 vCPUs (AMD EPYC).", "RPBE relaxation and search for lower states of the perfect supercell, in the DFT code (108 atoms): 46 s on 32 vCPUs (AMD EPYC).", "RPBE relaxation and search for lower states, in the DFT code (108 atoms): 112 s on 32 vCPUs (AMD EPYC)."]}